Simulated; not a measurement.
{"formula": "Ba6Sr2Au", "space_group": "P-6m2", "property": "a calculation that gave no result", "of": {"calculation": "relaxation and ground state"}, "method": {"name": "r²SCAN", "program": "dft"}, "structure": {"cell": {"a": 4.414, "c": 30.477}, "sites": [["Ba", "2g", 0, 0, 0.1964], ["Ba", "2g", 0, 0, 0.433], ["Ba", "2h", "1/3", "2/3", 0.0694], ["Sr", "2h", "1/3", "2/3", 0.3144], ["Au", "1a", 0, 0, 0]], "relaxed_in": null, "starting_structure": "a calculated one from the Alexandria database"}, "notes_on_the_results": {"notes": ["The electrons settled in another state when the bands were calculated."]}, "run_times": {"relaxation_and_ground_state": ["The learned potential PET-MAD, first guess at the structure, which DFT may not use (9 atoms): 12 s on 4 vCPUs (Intel Xeon).", "r²SCAN single point, 5 runs (9 atoms): from 44 s (128 k-points, light settings) to 3.8 min (128 k-points, spin-polarised, light settings) on 4 vCPUs (Intel Xeon), summing to 13 min.", "r²SCAN single point, 7 runs (spin-polarised, light settings): from 55 s (18 atoms, 64 k-points) to 7.4 min (36 atoms, 32 k-points) on 16 vCPUs (Intel Xeon), summing to 29 min.", "r²SCAN relaxation, 4 runs (spin-polarised): from 72 s (18 atoms, 64 k-points, 5 steps) to 7.9 min (18 atoms, 121 k-points, 5 steps) on 16 vCPUs, summing to 13 min.", "r²SCAN single point with band energies, 2 runs (18 atoms, 121 k-points, bands at 60 k-points, spin-polarised): 2.7 to 4.9 min each on 16 vCPUs (AMD EPYC).", "r²SCAN single point with band energies (18 atoms, 121 k-points, bands at 60 k-points, spin-polarised): 13 min on 16 vCPUs (AMD EPYC).", "r²SCAN single point with band energies (18 atoms, 121 k-points, bands at 60 k-points, spin-polarised): 26 min on 32 vCPUs (Intel Xeon).", "Together these used 32 vCPU-hours."]}}